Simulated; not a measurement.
{"formula": "PrNi", "space_group": "Cmcm", "property": "relaxed structure and ground state", "method": {"name": "r²SCANh", "program": "our DFT code", "in_general": "The crystal is relaxed with density functional theory in our DFT code, a plane-wave PAW code, using r²SCANh, a hybrid of r²SCAN with a tenth of exact exchange, with spin. DFT starts from a learned potential's guess (PET-MAD or PET-OMat) where that lies near the starting structure, and from the starting structure too where the guess goes far. A few collinear magnetic orders are tried wherever a moment survives, and the relaxation keeps the starting symmetry unless such an order lowers it. All this is at 0 K, for perfectly ordered crystals, without zero-point energy, spin–orbit coupling, a Hubbard U or long-range dispersion forces. Here r²SCAN relaxes each crystal first and searches its magnetic orders. r²SCANh then relaxes it again on a coarser k-mesh, and its energy is corrected to the usual mesh by the change that r²SCAN shows between the two. That leaves an error of about 2 meV per atom in an insulator, and up to 20 in a metal. Where both functionals give a crystal no moments and a gap of over 0.15 eV, and r²SCAN shows that the coarser mesh displaces its structure, that is corrected in the same way.", "caveats": ["Elemental Ni's magnetic order and energy are in doubt, since its d orbitals have several states. In our tests in HSE06, a ferromagnet of lower symmetry lay 0.05 eV per atom below the cubic one that was compared.", "Holding 4f in the core can leave false steps in formation energy against La and Lu, which keep it in the valence. We haven't measured them in r²SCANh. A frozen 4f shell overstates the lanthanides' contraction. In our r²SCAN tests against measured cells, insulators' volumes were typically 2% too large with Pr or Nd and 1 to 2% too small with Dy to Tm, against 0.5% too large with Y, La or Lu.", "Our PAW files hold the 4f electrons of Pr in the core, as those of a trivalent ion, so its 4f moments and levels are left out unless a method treats that shell by name."]}, "notes": ["Pr is calculated as trivalent, with its 4f electrons held in the core, so their moment and levels are left out. Its PAW file is pslibrary's, regenerated by Quantum ESPRESSO 7.5's atomic code with an added f projector that was set by agreement with VASP.", "Holding 4f in the core can leave false steps in formation energy against La and Lu, which keep it in the valence. We haven't measured them in r²SCANh. A frozen 4f shell overstates the lanthanides' contraction. In our r²SCAN tests against measured cells, insulators' volumes were typically 2% too large with Pr or Nd and 1 to 2% too small with Dy to Tm, against 0.5% too large with Y, La or Lu.", "r²SCANh began from r²SCAN's result, and ran on a coarser k-mesh. Its energy is corrected to the usual mesh by the change that r²SCAN shows between the two, which in a metal leaves it uncertain by 5 to 20 meV per atom.", "Elemental Ni's magnetic order and energy are in doubt, since its d orbitals have several states. In our tests in HSE06, a ferromagnet of lower symmetry lay 0.05 eV per atom below the cubic one that was compared."], "values": {"volume_Å3_per_atom": 22.18, "density_g_per_cm3": 7.47, "formation_energy_eV_per_atom": -0.237, "band_gap_eV": 0.0, "magnetic_order_without_4f_moments": "none"}, "structure": {"cell": {"a": 3.77, "b": 10.745, "c": 4.379}, "sites": [["Pr", "4c", 0, 0.1353, 0.25], ["Ni", "4c", 0, 0.4288, 0.25]], "relaxed_in": "r²SCANh", "starting_structure": "a measured one from the Crystallography Open Database", "before_relaxation": {"space_group": "Cmcm", "cell": {"a": 3.831, "b": 10.543, "c": 4.369}, "sites": [["Pr", "4c", 0, 0.1382, 0.25], ["Ni", "4c", 0, 0.4276, 0.25]]}}, "measured": ["Measured at an unlisted temperature: a = 3.831 Å, b = 10.543 Å and c = 4.369 Å (Physical Review B 68, 134452, 2003; COD 1534001). The relaxed volume is 0.5% larger. In the measured cell, the relaxed fractional coordinates put every atom within 0.04 Å of its measured place."], "notes_on_the_results": {"notes": ["Relaxed PrNi: space group Cmcm, 4 atoms in the primitive cell, 22.18 Å³ per atom, 7.47 g/cm³", "Neighbours: Pr has 7 Ni (2 at 2.91, 4 at 2.97 and 1 at 3.15 Å) and 8 Pr (2 at 3.64, 2 at 3.77 and 4 at 3.80 Å). Ni has 2 Ni at 2.67 Å and 7 Pr (2 at 2.91, 4 at 2.97 and 1 at 3.15 Å).", "Formation energy: −0.237 eV per atom, from double hcp Pr (space group P6_3/mmc) and ferromagnetic fcc Ni (space group Fm-3m).", "Magnetism: no moments. Pr's 4f moment is left out, since its 4f electrons are held in the core. No lower state with moments came from a search in r²SCAN, or from a start with high spins in r²SCANh.", "r²SCAN had relaxed the crystal to 22.26 Å³ per atom.", "Band gap (r²SCANh): none, so it is a metal."]}, "run_times": {"this_calculation": ["Our DFT code, r²SCAN single point, 13 runs: from 4 s (4 atoms, 288 k-points) to 25 s (8 atoms, 192 k-points, spin-polarised, light settings) on 4 vCPUs (AMD EPYC), summing to 2.8 min.", "Our DFT code, r²SCAN relaxation (4 atoms, 480 k-points, 7 steps): 16 s on 4 vCPUs (AMD EPYC).", "Our DFT code, r²SCAN relaxation (4 atoms, 2,352 k-points, 7 steps): 21 s on 16 vCPUs (AMD EPYC).", "Our DFT code, r²SCANh single point, 3 runs (4 atoms, 288 k-points): from 60 s to 3.0 min (spin-polarised) on 16 vCPUs (Intel Xeon), summing to 6.3 min.", "Our DFT code, r²SCANh relaxation (4 atoms, 288 k-points, 9 steps): 5.6 min on 16 vCPUs (AMD EPYC).", "Together these used 3.5 vCPU-hours."]}}